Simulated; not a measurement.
{"material": "A free film of tetragonal (P4₂/nmc) Hf0.5Zr0.5O2 with (101) faces, 8 layers of cations thick, at its crystal's own lattice, bare", "series": ["A free film of tetragonal (P4₂/nmc) Hf0.5Zr0.5O2 with (101) faces, at its crystal's own lattice, bare. What changes is the thickness.", "A free film of a compound in the phase tetragonal (P4₂/nmc) with (101) faces, 8 layers of cations thick, at its crystal's own lattice, bare. What changes is the compound.", "A free film of Hf0.5Zr0.5O2 with faces that come from the fluorite cube's {111}, 8 layers of cations thick, at its crystal's own lattice, bare. What changes is the phase and its face.", "A free film of tetragonal (P4₂/nmc) Hf0.5Zr0.5O2 with (101) faces, 8 layers of cations thick, bare. What changes is the strain.", "A free film of tetragonal (P4₂/nmc) Hf0.5Zr0.5O2 with (101) faces, 8 layers of cations thick, at its crystal's own lattice, with both faces ended alike. What changes is the ending."], "method": "Plane-wave PAW DFT in VASP 6.6.1, with static nuclei and a 600 eV cutoff, on a neutral periodic film of Hf16Zr16O64 with 14 Å of vacuum and a dipole correction. It was cut from the crystal's r²SCAN+rVV10 structure (indexed on a cell of 3.580, 3.580 and 5.181 Å at 90.0°, 90.0° and 90.0°), with a face of 7.159 × 7.243 Å at 60.4°. Hf and Zr fill alternate planes, which cross the film. Energies are on a 1×2 k-mesh that is shifted off Γ. Levels are on a 2×2 one with Γ, which can miss a band's edge, and so are HSE06's energies, as differences from r²SCAN+rVV10's. One-shot HSE06 is HSE06's energy and levels on r²SCAN+rVV10's orbitals, without self-consistency. There is no vibrational energy, substrate or electrode. The learned potential PET-MAD, with an electrostatic term of ours, relaxed 514 arrangements of a face on 1 cut between the layers of cations, with the inside held, and then 10 whole films. It also relaxed 3 starts made from the forms that like films take at another thickness or strain, in a smaller cell or in a like compound, or from its own with Hf and Zr exchanged. With steps from PET-MAD, r²SCAN+rVV10 relaxed 4 structures, and this is the lowest that keeps the phase. The others ended +0.00, +0.00 and +0.01 eV from it. No larger cell was searched, and no other phase unless this film or a like one fell into it. Every atom was free, with no symmetry. The other functionals' values are single points on that structure and on its crystal's. By our own marks, a film keeps its phase if at most a twentieth of its middle layers' bonds break, as few are new, and as vectors they lie within 0.3 Å of the crystal's on average, and keep 40% of the differences between their lengths. A bond that moves by over 1.2 Å counts as broken.", "known_errors": ["r²SCAN+rVV10's bare surface energies, as means over Wulff shapes, against 17 measured on oxides, nearly all by calorimetry on powders: 28% off on average (our mark is 25%), and 7 are too large in size; the changes between them are 79% off (mark 50%), and 37 of 49 go the right way. This missed our marks. The measurements disagree too: monoclinic ZrO2 has 3.45 J/m² by its heat of solution (Radha et al., 2009), and 1.93 by that of adsorbing water (Drazin and Castro, 2015).", "r²SCAN+rVV10's shifts of the outer atoms, against 18 from diffraction on TiO2, Al2O3, MgO and ZnO: 64% off on average (our mark is 40%), and 12 are too large in size; 16 of 18 have the right sign. This missed our marks.", "The crystals' ionisation energies in HSE06, one-shot or self-consistent, against 9 from photoemission on oxides and GaN: 7% off on average (our mark is 10%), and 3 are too large in size; the changes between them are 71% off (mark 50%), and 24 of 27 go the right way. This missed our marks.", "A search with twice the effort, from another seed, found a lower form, by over 0.02 J/m², in 0 of 40 bare films that keep their phase. The largest gain was 0.00 J/m², or 0% of their mean surface energy.", "The records give the forms so found, but a film with no such start may have missed as much.", "In PBEsol, Quantum ESPRESSO's energies for each area differ from VASP's by 1.1% on average, in 82 of our bare films.", "On average over the 306 of our bare Hf0.5Zr0.5O2 films that had both, one-shot HSE06 differs from self-consistent HSE06 by 0.2% in the energy for each area, +0.05 eV (+0.6%) in the ionisation energy and +0.13 eV (+2.4%) in the gap."], "thickness_at_the_crystal's_density_nm": 2.36, "r²SCAN+rVV10_phase": "Of the 160 bonds that its middle has as cut, it has broken 0, and it has made 0 new. As vectors they lie 0.02 Å from the crystal's, and have 95% of the differences between their lengths. The coordination there is 6.8. So it keeps its phase.", "energies": {"about": "The film's energy over that of its crystal, for the area of its two faces, so it's their mean.", "surface_energy_J_per_m2": {"r²SCAN+rVV10": 1.509, "r²SCAN": 1.277, "PBEsol": 1.216, "LDA": 1.44, "one-shot HSE06": 1.178, "spread_as_percent_of_the_main_value": 22}, "the_compound's_usual_phase": "monoclinic (P2₁/c)", "the_film's_energy_over_that_phase's_crystal_meV_per_cation": {"r²SCAN+rVV10": 360.2, "r²SCAN": 338.8, "PBEsol": 320.6, "LDA": 337.9, "one-shot HSE06": 333.0}, "its_own_crystal's_part_of_that_meV_per_cation": {"r²SCAN+rVV10": 94.9, "r²SCAN": 114.1, "PBEsol": 106.6, "LDA": 84.7, "one-shot HSE06": 125.9}}, "r²SCAN+rVV10_stress": {"about": "The film's stress beyond its crystal's, as the mean of its two faces. It's positive where a face would shrink, and x is along the cell's first axis.", "surface_stress_N_per_m": {"xx": 5.64, "yy": 4.77, "xy": -0.08}}, "levels_eV": {"the_top's_vacuum_over_the_bottom's": {"r²SCAN+rVV10": -0.02, "r²SCAN": -0.02, "PBEsol": -0.02, "LDA": -0.01}, "about_the_edges": "Against the vacuum beside each face. The film's own edges are its last filled and first empty levels, wherever in the film they lie. The crystal's edges are those of the bulk, placed by the mean potential at the middle layers' cations, so they leave out surface states and confinement.", "the_film's_own_edges": {"r²SCAN+rVV10": {"top": {"ionisation_energy": 7.13, "electron_affinity": 2.77}, "bottom": {"ionisation_energy": 7.15, "electron_affinity": 2.79}, "gap": 4.36}, "one-shot HSE06": {"top": {"ionisation_energy": 7.88, "electron_affinity": 2.26}, "bottom": {"ionisation_energy": 7.89, "electron_affinity": 2.28}, "gap": 5.62}}, "the_crystal's_edges": {"r²SCAN+rVV10": {"top": {"ionisation_energy": 7.61, "electron_affinity": 2.78}, "bottom": {"ionisation_energy": 7.62, "electron_affinity": 2.8}, "gap": 4.82}, "one-shot HSE06": {"top": {"ionisation_energy": 8.31, "electron_affinity": 2.28}, "bottom": {"ionisation_energy": 8.33, "electron_affinity": 2.29}, "gap": 6.03}}}, "r²SCAN+rVV10_structure": {"about": "Coordinations are Hoppe's effective ones, with their weighted bond lengths. An anion's charge is Bader's, with its hydrogens'. A face's anions are those down to 1.2 Å under its outer layer of cations.", "space_group_within_0.05_A": "Pm", "its_cut_leaves_two_like_faces": true, "the_crystal": {"coordination": 6.7, "bond_A": 2.15, "bader_charge_e": 2.68, "anions": ["8 O on 4 cations at 2.22 Å, -1.34 e"]}, "layers_of_cations_from_the_top": {"coordination": [6.1, 7.0, 6.8, 6.8, 6.8, 6.8, 7.0, 6.1], "bond_A": [2.158, 2.156, 2.154, 2.151, 2.151, 2.154, 2.155, 2.159], "bader_charge_e": [2.67, 2.69, 2.68, 2.68, 2.68, 2.68, 2.69, 2.67]}, "spacings_between_them_A": [2.889, 2.937, 2.939, 2.94, 2.94, 2.937, 2.894], "their_changes_from_the_crystal's_percent": [-1.9, -0.3, -0.2, -0.2, -0.2, -0.3, -1.7], "each_face's_anions_and_any_foreign_ones_inside": {"top": ["4 O on 3 cations at 2.23 Å, -1.34 e", "4 O on 4 cations at 2.20 Å, -1.33 e"], "bottom": ["4 O on 3 cations at 2.23 Å, -1.34 e", "4 O on 4 cations at 2.20 Å, -1.34 e"]}, "cell_A": [[7.159, 0.0, 0.0], [3.58, 6.297, 0.0], [0.0, 0.0, 36.2]], "fractional_positions": {"O": "0.9288 0.6405 0.8069; 0.4290 0.6404 0.8069; 0.9522 0.0963 0.8016; 0.4521 0.0963 0.8016; 0.5925 0.3163 0.7654; 0.0924 0.3164 0.7654; 0.1224 0.7546 0.7588; 0.6224 0.7547 0.7588; 0.2626 0.9744 0.7269; 0.7627 0.9743 0.7269; 0.2910 0.4191 0.7203; 0.7909 0.4191 0.7203; 0.9289 0.6427 0.6864; 0.4289 0.6428 0.6864; 0.4598 0.0803 0.6788; 0.9598 0.0803 0.6788; 0.5977 0.3047 0.6459; 0.0977 0.3047 0.6459; 0.1284 0.7436 0.6383; 0.6284 0.7436 0.6383; 0.2648 0.9707 0.6055; 0.7648 0.9707 0.6055; 0.2986 0.4029 0.5974; 0.7986 0.4029 0.5974; 0.9350 0.6302 0.5648; 0.4349 0.6302 0.5648; 0.9667 0.0667 0.5572; 0.4667 0.0667 0.5572; 0.6026 0.2948 0.5244; 0.1026 0.2948 0.5244; 0.6368 0.7265 0.5162; 0.1368 0.7266 0.5162; 0.2728 0.9543 0.4836; 0.7728 0.9543 0.4836; 0.3048 0.3904 0.4759; 0.8048 0.3904 0.4759; 0.4407 0.6185 0.4432; 0.9407 0.6185 0.4432; 0.9747 0.0506 0.4350; 0.4747 0.0507 0.4350; 0.6109 0.2780 0.4023; 0.1109 0.2780 0.4023; 0.6428 0.7143 0.3948; 0.1428 0.7142 0.3948; 0.7791 0.9418 0.3621; 0.2791 0.9418 0.3621; 0.8118 0.3761 0.3538; 0.3118 0.3761 0.3538; 0.4493 0.6004 0.3209; 0.9492 0.6005 0.3209; 0.4788 0.0426 0.3140; 0.9788 0.0427 0.3140; 0.6172 0.2667 0.2799; 0.1172 0.2668 0.2799; 0.1461 0.7063 0.2730; 0.6459 0.7062 0.2730; 0.7850 0.9271 0.2411; 0.2847 0.9273 0.2411; 0.8159 0.3696 0.2343; 0.3159 0.3699 0.2343; 0.9532 0.5935 0.1984; 0.4532 0.5937 0.1984; 0.4781 0.0387 0.1931; 0.9777 0.0385 0.1931", "Zr": "0.2794 0.9415 0.7846; 0.7794 0.9415 0.7846; 0.1131 0.2748 0.7037; 0.6131 0.2748 0.7037; 0.4485 0.6033 0.6221; 0.9485 0.6033 0.6221; 0.2857 0.9287 0.5408; 0.7857 0.9287 0.5408; 0.1235 0.2529 0.4596; 0.6235 0.2529 0.4596; 0.4615 0.5768 0.3784; 0.9615 0.5768 0.3784; 0.7991 0.9020 0.2979; 0.2991 0.9020 0.2979; 0.1398 0.2256 0.2182; 0.6400 0.2250 0.2182", "Hf": "0.7730 0.4563 0.7809; 0.2732 0.4561 0.7809; 0.1096 0.7814 0.7022; 0.6096 0.7814 0.7022; 0.4469 0.1064 0.6215; 0.9470 0.1064 0.6215; 0.7849 0.4303 0.5404; 0.2849 0.4303 0.5404; 0.6228 0.7542 0.4592; 0.1228 0.7542 0.4592; 0.9601 0.0799 0.3780; 0.4601 0.0799 0.3780; 0.2971 0.4072 0.2962; 0.7970 0.4071 0.2962; 0.1301 0.7395 0.2160; 0.6300 0.7395 0.2160"}}, "run_times": ["a crystal's r²SCAN+rVV10 relaxation in VASP, with steps from PET-MAD, 2 runs (12 atoms): 246 to 255 s each on 16 vCPUs (AMD EPYC).", "a search of the faces with the learned potential PET-MAD, 2 runs (96 atoms): 295 to 675 s each on 16 vCPUs (AMD EPYC, Intel Xeon).", "a film's r²SCAN+rVV10 relaxation in VASP, with steps from PET-MAD, 8 runs (96 atoms): 1,161 to 2,999 s each on 32 vCPUs (AMD EPYC, Intel Xeon).", "relaxations with the learned potential PET-MAD (96 atoms): 98 s on 8 vCPUs (AMD EPYC).", "a film's single points in VASP, in r²SCAN+rVV10, r²SCAN, PBEsol and the LDA, with Bader's charges by critic2 (96 atoms): 1,713 s on 32 vCPUs (AMD EPYC).", "a film's one-shot HSE06 single point in VASP, after one in r²SCAN+rVV10 (96 atoms): 3,105 s on 32 vCPUs (AMD EPYC).", "a crystal's single points in VASP, in r²SCAN+rVV10, r²SCAN, PBEsol and the LDA, with Bader's charges by critic2 (12 atoms): 261 s on 8 vCPUs (AMD EPYC).", "a crystal's one-shot HSE06 single point in VASP, after one in r²SCAN+rVV10, 3 runs (12 atoms): 203 to 313 s each on 8 vCPUs (AMD EPYC).", "a crystal's single points in VASP, in r²SCAN+rVV10, r²SCAN, PBEsol and the LDA, with Bader's charges by critic2, 2 runs (12 atoms): 192 to 322 s each on 16 vCPUs (AMD EPYC)."]}